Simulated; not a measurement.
{"material": "Zr(0001) on CaWO₄(001) (scheelite structure)", "family": "metal films on ceramics with which they would react", "design": {"metal": "Zr(0001)", "substrate": "CaWO4(001)"}, "interface": "Zr(0001) on CaWO₄(001) (scheelite structure)", "metal_structure": "hcp", "model": "A clean film on a clean face, at 0 K. It is strained to a common cell with at least six of its atoms to a layer, and never to a smaller one or a multiple of that, even where the two lattices match, so it usually meets the face at many different sites. The work of adhesion is the work to part them, or twice the metal's surface energy if that is less. The contact angle follows from it by the Young–Dupré equation.", "method": "r²SCAN+rVV10 with PAW at 450 eV, in the DFT code. The learned potential PET-MAD searched for the face's reconstruction and the film's placing, and DFT relaxed the lowest that it found, with the ceramic's lower half held and the film's outer layers rigid. There is no dipole correction. Each material's crystal and surface energy, and an insulator's band edges, were calculated once beforehand, and aren't among this design's timed runs.", "check_against_measurements": {"summary": "This method failed its check. On 45 pairs that would react, changes in the work of adhesion were 1.3 J/m² from those of liquid drops, mostly read at second hand, where 0.45 was allowed and predicting none gives 0.94. Under half of the large changes had the right sign. The drops' works were divided by 0.78, for temperature. A real drop lies on the products of its reaction, while this film lies on the unreacted crystal. The angle was not scored, and the height and any barrier are unchecked.", "properties": {}}, "known_limit": "The work to part is the strained film's, while the metal's surface energy is the unstrained one. The contact angle, the cap on the work of adhesion and any interface energy therefore mix the two, and may be biased where the strain changes the film's area by over 5%, as it does in this cell. The size of that bias wasn't calculated.", "warnings": ["There is no Hubbard U, and no spin unless the metal is a magnet, so electrons that pass to the oxide's cations are poorly described."], "work_of_adhesion_J_per_m2": 1.74, "work_to_part_J_per_m2": 1.74, "work_to_part_before_sides_relax_J_per_m2": 3.15, "work_to_part_by_PET_MAD_J_per_m2": 1.36, "given_back_as_sides_relax_J_per_m2": {"film": 0.11, "ceramic": 1.3}, "contact_angle_degrees": 96, "metal_surface_energy_J_per_m2": 1.95, "ceramic_surface_energy_mean_of_both_faces_J_per_m2": 0.75, "first_layer_above_highest_ceramic_atom_angstrom": 1.37, "first_layer_to_nearest_ceramic_atom": {"Zr–O": {"least_angstrom": 2.04, "mean_angstrom": 2.4, "film_atoms": 10, "film_atoms_near_the_least": 8, "near_means_within_angstrom": 0.35}, "Zr–Ca": {"least_angstrom": 3.3, "mean_angstrom": 3.76, "film_atoms": 10, "film_atoms_near_the_least": 3, "near_means_within_angstrom": 0.35}, "Zr–W": {"least_angstrom": 2.91, "mean_angstrom": 3.54, "film_atoms": 10, "film_atoms_near_the_least": 5, "near_means_within_angstrom": 0.35}}, "in_the_top_angstrom_of_a_cell_of_the_bare_face": "2 O", "area_angstrom2": 81.6, "film_principal_strains": [-0.032, -0.0686], "angle_as_laid_between_film_shortest_in_plane_bond_and_face_shortest_repeat_degrees": 0.0, "k_mesh": [5, 2, 1], "electron_barrier_with_HSE06_edges_eV": 1.12, "ceramic_HSE06_gap_on_its_mesh_eV": 5.69, "barrier_range_over_the_middle_atoms_eV": 0.57, "barrier_definition": "The bulk's HSE06 conduction edge, lined up on the electrostatic potential at the slab's middle atoms, less the slab's r²SCAN+rVV10 Fermi level. The range is the span of those atoms' line-ups. That span is between single sites of a thin, relaxed slab, and isn't the mean's error. In 173 test designs the innermost atoms alone moved the mean by at most about 0.25 eV.", "bulk_HSE06_and_r2SCAN_edges_seconds_on_16_CPUs": 57, "crystals": ["CaWO₄ is indexed in I41/a, with a = 5.217 Å, c = 11.261 Å, as DFT relaxed it. It started from the Crystallography Open Database's entry 9009627, which PET-MAD relaxed first."], "structure_relaxed_by_PET_MAD": {"cell_angstrom": [[5.217, 0.0, 0.0], [0.0, 15.65, 0.0], [0.0, 0.0, 31.514]], "elements": ["O", "O", "O", "O", "O", "O", "Ca", "Ca", "Ca", "W", "W", "W", "O", "O", "O", "O", "O", "O", "O", "O", "O", "O", "O", "O", "Ca", "Ca", "Ca", "W", "W", "W", "O", "O", "O", "O", "O", "O", "O", "O", "O", "O", "O", "O", "Ca", "Ca", "Ca", "W", "W", "W", "O", "O", "O", "O", "O", "O", "O", "O", "O", "O", "O", "O", "Ca", "Ca", "Ca", "W", "W", "W", "O", "O", "O", "O", "O", "O", "Zr", "Zr", "Zr", "Zr", "Zr", "Zr", "Zr", "Zr", "Zr", "Zr", "Zr", "Zr", "Zr", "Zr", "Zr", "Zr", "Zr", "Zr", "Zr", "Zr", "Zr", "Zr", "Zr", "Zr", "Zr", "Zr", "Zr", "Zr", "Zr", "Zr", "Zr", "Zr", "Zr", "Zr", "Zr", "Zr", "Zr", "Zr", "Zr", "Zr"], "positions_angstrom": [[4.069, 0.885, 5.5], [4.069, 6.101, 5.5], [4.069, 11.318, 5.5], [1.153, 4.341, 5.501], [1.153, 9.557, 5.501], [1.153, 14.774, 5.501], [2.61, 2.612, 6.505], [2.61, 7.829, 6.505], [2.61, 13.045, 6.505], [0.002, 0.004, 6.503], [0.002, 5.221, 6.503], [0.002, 10.437, 6.503], [4.304, 3.931, 7.402], [4.304, 9.147, 7.402], [4.304, 14.364, 7.402], [0.915, 1.295, 7.402], [0.915, 6.512, 7.402], [0.915, 11.728, 7.402], [3.473, 1.25, 8.287], [3.473, 6.466, 8.287], [3.473, 11.683, 8.287], [1.745, 3.975, 8.285], [1.745, 9.191, 8.285], [1.745, 14.408, 8.285], [0.001, 2.611, 9.237], [0.001, 7.827, 9.237], [0.001, 13.044, 9.237], [2.61, 0.003, 9.245], [2.61, 5.219, 9.245], [2.61, 10.436, 9.245], [3.867, 4.403, 10.221], [3.867, 9.62, 10.221], [3.867, 14.836, 10.221], [1.349, 0.814, 10.221], [1.349, 6.03, 10.221], [1.349, 11.247, 10.221], [1.253, 3.406, 11.135], [1.38, 8.641, 11.211], [1.33, 13.873, 11.144], [3.939, 1.808, 11.192], [3.782, 6.96, 11.156], [3.952, 12.247, 11.136], [0.041, 0.017, 12.137], [-0.077, 5.156, 12.084], [0.062, 10.493, 12.087], [2.578, 2.607, 12.028], [2.598, 7.794, 12.174], [2.663, 13.09, 12.038], [1.844, 1.389, 13.101], [1.553, 6.673, 13.203], [1.915, 11.798, 13.015], [3.249, 3.897, 13.052], [3.578, 9.029, 13.044], [3.471, 14.341, 13.024], [0.49, 4.04, 14.291], [0.928, 9.153, 14.066], [0.913, 14.381, 14.109], [4.639, 1.288, 14.397], [4.173, 6.469, 13.864], [4.579, 11.712, 14.243], [2.704, 0.056, 14.815], [2.445, 5.178, 14.799], [2.723, 10.433, 14.813], [0.043, 2.69, 15.398], [-0.037, 7.751, 14.674], [0.182, 13.069, 15.083], [0.968, 1.289, 16.606], [0.917, 6.892, 16.056], [1.715, 12.246, 15.742], [3.69, 3.106, 16.408], [3.851, 8.581, 15.679], [3.98, 14.063, 15.785], [4.455, 1.551, 18.077], [1.692, -0.024, 18.17], [4.511, 4.677, 17.921], [1.931, 3.106, 17.685], [4.477, 7.864, 17.555], [1.872, 6.318, 17.964], [4.415, 10.924, 18.348], [1.772, 9.432, 18.45], [4.26, 13.996, 17.814], [1.64, 12.478, 17.792], [1.052, 1.6, 20.67], [3.655, 0.009, 20.737], [1.05, 4.661, 20.619], [3.613, 3.181, 20.601], [0.978, 7.736, 20.722], [3.654, 6.262, 20.59], [1.028, 10.99, 20.842], [3.675, 9.313, 20.754], [0.958, 14.057, 20.691], [3.545, 12.566, 20.682], [4.355, 1.55, 23.445], [1.747, -0.014, 23.445], [4.355, 4.68, 23.445], [1.747, 3.116, 23.445], [4.355, 7.81, 23.445], [1.747, 6.245, 23.445], [4.355, 10.94, 23.445], [1.747, 9.375, 23.445], [4.355, 14.07, 23.445], [1.747, 12.505, 23.445], [0.877, 1.551, 26.014], [3.486, -0.014, 26.014], [0.877, 4.68, 26.014], [3.486, 3.116, 26.014], [0.877, 7.81, 26.014], [3.486, 6.246, 26.014], [0.877, 10.94, 26.014], [3.486, 9.375, 26.014], [0.877, 14.07, 26.014], [3.486, 12.505, 26.014]]}, "structure_relaxed_by_DFT": {"cell_angstrom": [[5.217, 0.0, 0.0], [0.0, 15.65, 0.0], [0.0, 0.0, 31.514]], "elements": ["O", "O", "O", "O", "O", "O", "Ca", "Ca", "Ca", "W", "W", "W", "O", "O", "O", "O", "O", "O", "O", "O", "O", "O", "O", "O", "Ca", "Ca", "Ca", "W", "W", "W", "O", "O", "O", "O", "O", "O", "O", "O", "O", "O", "O", "O", "Ca", "Ca", "Ca", "W", "W", "W", "O", "O", "O", "O", "O", "O", "O", "O", "O", "O", "O", "O", "Ca", "Ca", "Ca", "W", "W", "W", "O", "O", "O", "O", "O", "O", "Zr", "Zr", "Zr", "Zr", "Zr", "Zr", "Zr", "Zr", "Zr", "Zr", "Zr", "Zr", "Zr", "Zr", "Zr", "Zr", "Zr", "Zr", "Zr", "Zr", "Zr", "Zr", "Zr", "Zr", "Zr", "Zr", "Zr", "Zr", "Zr", "Zr", "Zr", "Zr", "Zr", "Zr", "Zr", "Zr", "Zr", "Zr", "Zr", "Zr"], "positions_angstrom": [[4.069, 0.885, 5.5], [4.069, 6.101, 5.5], [4.069, 11.318, 5.5], [1.153, 4.341, 5.501], [1.153, 9.557, 5.501], [1.153, 14.774, 5.501], [2.61, 2.612, 6.505], [2.61, 7.829, 6.505], [2.61, 13.045, 6.505], [0.002, 0.004, 6.503], [0.002, 5.221, 6.503], [0.002, 10.437, 6.503], [4.304, 3.931, 7.402], [4.304, 9.147, 7.402], [4.304, 14.364, 7.402], [0.915, 1.295, 7.402], [0.915, 6.512, 7.402], [0.915, 11.728, 7.402], [3.473, 1.25, 8.287], [3.473, 6.466, 8.287], [3.473, 11.683, 8.287], [1.745, 3.975, 8.285], [1.745, 9.191, 8.285], [1.745, 14.408, 8.285], [0.001, 2.611, 9.237], [0.001, 7.827, 9.237], [0.001, 13.044, 9.237], [2.61, 0.003, 9.245], [2.61, 5.219, 9.245], [2.61, 10.436, 9.245], [3.867, 4.403, 10.221], [3.867, 9.62, 10.221], [3.867, 14.836, 10.221], [1.349, 0.814, 10.221], [1.349, 6.03, 10.221], [1.349, 11.247, 10.221], [1.282, 3.422, 11.061], [1.406, 8.663, 11.146], [1.344, 13.898, 11.063], [3.924, 1.803, 11.108], [3.772, 6.958, 11.096], [3.924, 12.238, 11.063], [0.038, 0.052, 12.184], [-0.075, 5.173, 12.09], [0.048, 10.505, 12.107], [2.591, 2.618, 11.985], [2.599, 7.799, 12.138], [2.654, 13.102, 11.987], [1.851, 1.405, 13.046], [1.542, 6.67, 13.106], [1.893, 11.806, 12.939], [3.266, 3.904, 12.999], [3.584, 9.02, 13.036], [3.493, 14.334, 12.966], [0.513, 4.04, 14.135], [0.912, 9.184, 13.966], [0.955, 14.386, 13.992], [4.615, 1.291, 14.254], [4.132, 6.519, 13.807], [4.54, 11.717, 14.174], [2.687, 0.068, 14.751], [2.412, 5.192, 14.718], [2.678, 10.453, 14.739], [-0.009, 2.732, 15.27], [-0.118, 7.833, 14.626], [0.169, 13.094, 14.977], [0.812, 1.236, 16.498], [0.931, 7.01, 15.951], [1.725, 12.262, 15.606], [3.648, 3.112, 16.306], [3.813, 8.682, 15.694], [3.978, 14.122, 15.662], [4.374, 1.524, 17.934], [1.645, -0.02, 18.084], [4.429, 4.613, 17.981], [1.857, 3.026, 17.489], [4.513, 7.728, 17.523], [1.794, 6.219, 17.792], [4.462, 10.793, 18.179], [1.918, 9.366, 18.372], [4.205, 13.968, 17.686], [1.639, 12.448, 17.634], [1.14, 1.671, 20.528], [3.82, 0.021, 20.59], [1.22, 4.673, 20.472], [3.722, 3.096, 20.587], [1.103, 7.658, 20.581], [3.723, 6.304, 20.507], [1.17, 11.027, 20.662], [3.864, 9.316, 20.652], [1.086, 14.01, 20.574], [3.691, 12.598, 20.515], [4.34, 1.524, 23.323], [1.732, -0.041, 23.323], [4.34, 4.654, 23.323], [1.732, 3.089, 23.323], [4.34, 7.784, 23.323], [1.732, 6.219, 23.323], [4.34, 10.914, 23.323], [1.732, 9.349, 23.323], [4.34, 14.044, 23.323], [1.732, 12.479, 23.323], [0.862, 1.524, 25.892], [3.47, -0.041, 25.892], [0.862, 4.654, 25.892], [3.47, 3.089, 25.892], [0.862, 7.784, 25.892], [3.47, 6.219, 25.892], [0.862, 10.914, 25.892], [3.47, 9.349, 25.892], [0.862, 14.044, 25.892], [3.47, 12.479, 25.892]]}, "notes_on_the_results": {"warnings": ["The ceramic's top, from which the height is taken, is at its highest O, and 0.69 Å above the bare face's. Of the atoms in its outer 1 Å, 3 of 6 O have risen by 0.14 to 0.69 Å, 2 of 2 W have risen by 0.17 to 0.46 Å and 3 of 6 O have sunk by 0.12 to 0.21 Å. The rest have kept their heights within 0.1 Å.", "The ceramic itself would cleave for less than the work of adhesion, at 1.50 J/m².", "By PET-MAD's energies of known phases, these two would react, by 0.85 eV an atom. This is their contact before any new phase has grown."]}, "run_times": ["search of a film's placings with PET-MAD (112 atoms): 164 s on 16 vCPUs (AMD EPYC).", "r²SCAN+rVV10 relaxation of a slab, 5 runs (40 to 112 atoms): 157 to 932 s each on 16 vCPUs (AMD EPYC, Intel Xeon).", "r²SCAN+rVV10 levels of a slab (112 atoms): 187 s on 16 vCPUs (Intel Xeon)."]}